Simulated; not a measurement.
{"formula": "Ag2BeSiS4", "space_group": "I-4", "property": "point defect", "of": {"defect": "Al on Si's site"}, "method": {"name": "r²SCAN supercell at one k-point, searched from several starting structures in PBEsol, corrected for its size, and set against HSE06's band edges", "program": "VASP 6.6.1, with our DFT code for the band edges and the permittivity, and pydefect 0.10.1 for the correction", "known_error": "Twenty-four acceptors' levels were 0.26 eV from measured ones on average, and mostly too deep; formation energies were 0.5 eV off for Schottky and Frenkel pairs, nearly all in halides, and a like calculation of neutral oxygen vacancies was 0.8 eV off."}, "notes": ["Charges from +3 to −1 were calculated, in a supercell of 48 atoms whose images lie 10.1 Å apart. There, at one mean-value k-point, away from Γ, VASP relaxed 17 defect structures with PBEsol, and then, with r²SCAN, the best at each charge that the defect held. A relaxation stops, often at its first step in the second functional, once it is predicted to gain under 4 meV more in the first or 8 meV in the second, and that gain is counted. One that runs out of steps may have up to 50 meV left. The size correction (after Kumagai and Oba) uses a static permittivity of 8.1 to 8.6 by axis.", "The remaining notes are on the crystal's structure and ground state.", "r²SCAN puts Cu's and Ag's filled d levels too high, so such a compound's gap is typically 0.6 to 1.1 eV too narrow, and can close."], "caution": "Some of these results are doubtful; see the notes after them.", "values": {"host_band_gap_eV": 3.38, "stable_charges": [0, -1], "transition_levels": [{"charges": "0/-1", "above_valence_band_eV": 0.21, "below_conduction_band_eV": 3.17, "kind": "probably a shallow acceptor"}], "formation_energy_with_fermi_level_at_valence_band_top_eV": {"+1": 1.45, "0": 1.33, "-1": 1.54}, "formation_energy_with_fermi_level_in_mid_gap_eV": -0.15, "growth_for_these_energies": {"favours_the_defect": "most", "chemical_potentials_from_elements_at_0_K_eV": {"Al": -3.39, "Si": -2.33}, "in_equilibrium_with": ["elemental S", "solid BeS from the Materials Project", "solid AgAlS₂ from the Materials Project", "solid Ag₈SiS₆ from the Materials Project"]}, "unpaired_electrons": {"0": 1, "-1": 0}}, "structure": {"cell": {"a": 5.63, "c": 9.646}, "sites": [["Ag", "2a", 0, 0, 0], ["Ag", "2c", 0, 0.5, 0.25], ["Be", "2b", 0, 0, 0.5], ["Si", "2d", 0, 0.5, 0.75], ["S", "8g", 0.1858, 0.25, 0.6232]], "relaxed_in": "r²SCAN", "starting_structure": "a calculated one from the Alexandria database"}, "ground_state": {"method": "r²SCAN", "program": "our DFT code", "energy_above_hull_meV_per_atom": 0, "magnetic_order": "none"}, "notes_on_the_results": {"notes": ["Aligned by the mean electrostatic potential, HSE06's valence-band top lies 0.54 eV below r²SCAN's, and its conduction-band bottom 0.16 eV above r²SCAN's, whose gap is 2.68 eV with the supercell's settings. Unless it is said below, a deep level stays put while those edges move, so its depth changes by that edge's shift.", "No positive state was found to be stable in the gap (though the crossing (+1/0) lies only 0.13 eV inside the valence band). At a charge of 0 the hole has a wide orbital made of the band's own states, so that hole's energy is counted from the valence-band top, and moves with it from r²SCAN to HSE06.", "At a charge of −1, it has 4 S at 2.23 Å, where Si had 4 S at 2.14 Å. At a charge of 0, with one unpaired electron, it has 4 S at 2.24 Å, where Si had 4 S at 2.14 Å.", "At a charge of +1 it or the atoms near it can rearrange, but the best such structure that was found misses being stable by 0.13 eV where it comes nearest: it has 4 S at 2.16 to 2.31 Å, where Si had 4 S at 2.14 Å, and lies 0.4 Å off the site, and one S atom has moved 1.1 Å off its site, and two S have formed a bond of 2.15 Å.", "The following capture's numbers are only for information, and aren't settled, since a carrier has a wide orbital, which so small a cell confines. At a charge of 0 the defect can capture an electron from the conduction-band bottom, which frees 3.17 eV. The atoms then move, by 1.1 amu^½ Å in mass-weighted distance, and give 0.10 eV to phonons, so the emission peaks at 3.07 eV. Of that relaxation, 0.08 eV is the correction for the cell's size, mostly for the ions' polarisation beyond it. The motion and its forces are only those within the cell. They relax too little within the cell for the phonons' energy to be told from noise, but by a classical estimate the band is 0.17 eV wide at half its height at 300 K. As it came, that energy is 46 meV, for a Huang–Rhys factor of 2.2, which is only for information. The two states' parabolas cross 23.5 eV up, which is the classical barrier to capture without light. Any error in HSE06's gap passes into these energies.", "These further numbers aren't settled. At a charge of 0 the search for a trapped hole found one that is bound by 0.57 eV, but only 14% of it lies on its leading atom. The distortion that traps the hole costs 0.20 eV, so that its light would peak at 2.61 eV.", "With the Fermi level at the valence-band top, the formation energy is 2.83 eV at a charge of +3 and 1.96 eV at +2. By these runs those charges are never stable, and in a larger cell the defect may not keep them.", "With the Fermi level less than 1.84 eV below the conduction-band bottom its energy is below zero, so it would form until it had pushed the Fermi level back.", "The level (0/−1) is probably shallow, since nearly all of its depth is the correction for the cell's size. Only the nearest neighbours are listed, so longer bonds may be left out. HSE06 often makes so wide a gap too narrow, by a few tenths of an eV or, in the widest, by over 2 eV, so levels may lie further from one edge or both than is given, and one just inside the true gap may be missed. The edges' error also passes into the formation energies of charged states, and of those with a shallow or localised carrier."]}, "run_times": {"this_property": ["Our DFT code, r²SCAN single point (8 atoms, 4×4×4 k-mesh): 11 s on 4 vCPUs (AMD EPYC 7R43).", "Our DFT code, HSE06 single point with band energies (8 atoms, 4×4×4 k-mesh, bands at 1 k-point): 13 s on 16 vCPUs (AMD EPYC).", "Our DFT code, r²SCAN single point with band energies (8 atoms, 5×5×5 k-mesh, bands at 4 k-points): 7 s on 4 vCPUs (Intel Xeon 6975P-C).", "Our DFT code, r²SCAN DFPT Γ-point phonons, permittivity and Born charges with their ground state (8 atoms, 5×5×5 k-mesh, further k-points of its own for the field's response): 87 s on 4 vCPUs (Intel Xeon Platinum 8488C).", "pydefect, finite-size charge corrections, 25 runs: 2 to 3 s each on 4 vCPUs (AMD EPYC), summing to 52 s.", "Its runs, timed or not, include those on the perfect crystal, and any on an element, but not those behind its hull of competing phases."]}}